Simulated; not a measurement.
{"material": "amorphous SiO₂/largely crystalline HfO₂ with an oxide layer of 75% Pa and 25% V", "family": "dipole layers between amorphous silica and largely crystalline hafnia", "design": {"dopant": "V", "codopant": "Pa", "share": 75}, "added_cations_1e14_per_cm2": {"Pa": 5.44, "V": 1.81}, "method": "Learned potentials made this structure. NEP89 quenched the two films, and PET-MAD relaxed them, and then, with every mass set to 25 u, melted the middle of the stack at 5000 K, held it at 3200 K for 4.5 ps, cooled it to 1400 K in 9 ps and then to 100 K, and relaxed it. r²SCAN at 500 eV (PAW, Γ point, dipole correction) then relaxed it for up to 12 steps, towards 0.12 eV/Å. Atoms tagged 0 stayed where the potentials put them, and those tagged 2 moved as one body. The undoped stacks' and crystalline oxides' values were calculated beforehand in the DFT code, with the same PAW files. A threshold shift is the vacuum step of a blank, which is the same stack with a layer of HfO₂, less this stack's.", "check_against_measurements": "This method missed its check: for six elements, differences between mean shifts were 0.32 V off, where 0.25 was allowed and predicting no change gives 0.44. That supports a large change's direction, and not its size. The other quantities are unchecked. No measured shift was compared for Pa. No measured shift was compared for V.", "limits": "There is no silicon channel, gate metal or fixed charge, and the layer was put at the interface by hand. The potentials have no explicit long-range electrostatics. PET-MAD's energies favour large dipoles more than r²SCAN's do, so it probably exaggerates differences between layers. The slab's free faces can set its gap. The melt's height is fixed by an assumed volume for each oxide, which the added thickness mostly repeats.", "note": "This is one small glass. Its step scatters from glass to glass by 0.6 to 1.2 V, depending on the layer, so only the mean of many is a prediction. A state's shares are as the DFT code divides it among the atoms, and another division would give other shares.", "zero_of_the_shifts": "The blank only adds HfO₂ to HfO₂, which should shift nothing, yet its vacuum step lies 0.26 ± 0.05 V from that of the stack with no layer, for an unknown cause. So the zero of these shifts is unsure by about that much, and those from the blank were mostly more negative than the measured ones.", "threshold_shift_of_all_cells_V": {"mean": -0.267, "standard_error": 0.06, "cells": 127, "mean_from_the_stack_with_no_layer": -0.001}, "r2SCAN": {"vacuum_step_hafnia_less_silica_eV": -1.472, "slab_gap_eV": 1.967, "highest_filled_state_shares": {"O": 0.93, "Si": 0.07, "Hf": 0.0, "V": 0.0, "Pa": 0.0}, "lowest_empty_state_shares": {"O": 0.26, "Si": 0.01, "Hf": 0.0, "V": 0.65, "Pa": 0.08}, "threshold_shift_V": 0.698, "largest_force_left_eV_per_angstrom": 0.136, "dopants": {"Pa": {"effective_coordination_number": 5.38, "oxygen_bond_angstrom": 2.166, "share_of_its_oxygens_on_Si": 0.38, "share_of_its_oxygens_on_Hf": 0.25}, "V": {"effective_coordination_number": 3.84, "oxygen_bond_angstrom": 1.701, "share_of_its_oxygens_on_Si": 0.29, "share_of_its_oxygens_on_Hf": 0.14}}, "Si_O_Si_bridges": 41, "oxygens_on_one_Si": 13, "O_O_bonds": 0}, "structure_from_the_learned_potentials": {"cell_angstrom": [10.5, 10.5, 30.0], "elements": "O O O O O O Si O O O O Si O Si O O O O O O Si Si O O O Si O O Si Si O O Si O O O Si Si O O O Si O Si O Si O O O O O Si Si Si O O Si Si O Si O Si O Si O O O Si O O O Si O O O Hf O O O Hf Hf Hf O O O Hf Hf O O O O O O O O O O O Hf O O Hf O Hf O Hf O O Hf Hf O O Hf O O Hf Hf Hf O O O O O Hf Hf Hf O O O O O O Hf O O O Hf Hf O O Hf Hf O O O O O V O O Pa O Pa O V O O O Pa O O O O O Pa Pa O O O O Pa O", "tags": "1000110101101101010001000110101111010011010010111001100011011011001000101211222212112122121222211111122121122121211221122221211112122112111222121111111111111111111111111111", "positions_angstrom": [[0.72, 10.056, 17.224], [0.661, 9.747, 8.246], [6.392, 0.08, 5.981], [7.056, 6.276, 7.871], [7.237, 2.504, 11.888], [6.778, 4.016, 9.686], [3.548, 4.322, 8.493], [3.826, 2.823, 16.088], [1.014, 5.761, 5.623], [2.975, 8.646, 7.093], [6.461, 9.405, 13.487], [2.032, 4.522, 5.922], [1.087, 2.037, 16.549], [6.239, 10.035, 9.849], [0.21, 8.219, 6.128], [8.635, 2.153, 9.558], [8.786, 9.761, 6.971], [2.409, 8.55, 9.83], [6.623, 9.384, 8.396], [3.448, 2.837, 9.14], [7.683, 5.137, 8.802], [3.187, 9.782, 10.53], [4.848, 4.446, 7.524], [6.923, 8.059, 6.046], [3.56, 4.6, 5.27], [10.256, 6.45, 9.643], [3.549, 5.349, 9.729], [0.083, 6.417, 8.035], [2.193, 9.144, 8.296], [8.781, 2.547, 7.996], [7.17, 9.325, 10.958], [0.201, 7.363, 13.217], [1.026, 0.288, 12.62], [2.347, 4.234, 11.841], [0.452, 0.403, 5.868], [6.675, 5.773, 14.808], [10.4, 6.648, 6.424], [6.131, 1.59, 6.549], [1.033, 5.762, 10.37], [8.388, 7.849, 12.528], [1.228, 3.154, 5.473], [10.259, 7.428, 14.803], [7.602, 1.926, 7.108], [0.953, 1.858, 6.434], [10.133, 7.826, 10.509], [5.069, 4.354, 5.917], [8.782, 5.776, 9.83], [4.779, 9.683, 10.564], [9.705, 8.916, 15.145], [2.431, 1.623, 7.044], [10.278, 2.245, 7.488], [7.66, 6.352, 15.962], [7.215, 2.518, 10.291], [3.51, 1.493, 8.236], [5.62, 2.829, 5.597], [5.017, 1.381, 7.702], [6.893, 8.388, 12.291], [4.503, 6.611, 12.993], [8.871, 6.285, 5.938], [2.528, 5.611, 10.965], [9.267, 4.095, 19.041], [7.275, 6.494, 6.279], [5.81, 7.182, 12.151], [9.897, 8.212, 12.07], [2.263, 4.556, 7.534], [8.531, 4.134, 7.864], [6.309, 1.167, 9.929], [10.399, 9.663, 6.801], [6.222, 5.468, 5.524], [3.064, 0.186, 9.045], [2.449, 10.314, 11.849], [7.186, 9.444, 6.86], [3.977, 0.092, 17.305], [4.072, 10.159, 24.717], [6.407, 2.855, 14.661], [9.326, 7.966, 20.576], [9.308, 2.512, 22.716], [7.568, 7.718, 24.672], [7.574, 10.161, 24.72], [5.82, 3.76, 24.3], [5.977, 2.635, 20.591], [7.571, 1.101, 23.195], [2.891, 9.394, 15.368], [7.618, 1.312, 20.996], [4.07, 2.466, 24.667], [0.541, 0.02, 19.358], [4.074, 6.346, 23.194], [9.321, 10.482, 22.906], [0.689, 4.669, 17.272], [4.069, 4.909, 24.725], [4.422, 7.593, 14.289], [2.314, 2.506, 22.715], [0.575, 4.906, 24.73], [9.316, 7.76, 22.714], [5.823, 10.483, 22.903], [2.651, 4.26, 19.558], [4.129, 5.36, 16.991], [7.09, 7.878, 16.216], [2.195, 2.626, 20.606], [7.598, 6.592, 21.044], [5.518, 4.152, 19.357], [5.824, 9.011, 24.292], [5.817, 2.509, 22.712], [4.128, 5.555, 18.989], [7.57, 4.91, 24.729], [9.293, 2.703, 20.531], [0.634, 6.552, 21.039], [0.565, 2.464, 24.67], [9.318, 3.76, 24.304], [5.85, 8.04, 20.543], [5.823, 5.23, 22.91], [4.091, 1.651, 20.995], [7.571, 6.349, 23.2], [3.99, 6.582, 20.941], [4.097, 9.191, 20.806], [2.325, 9.008, 24.292], [0.575, 6.343, 23.197], [7.632, 0.01, 19.182], [0.535, 1.319, 21.068], [2.33, 7.755, 22.708], [7.564, 2.467, 24.672], [4.078, 7.716, 24.665], [9.323, 5.233, 22.917], [2.334, 7.939, 20.613], [4.071, 1.097, 23.192], [0.492, 5.238, 19.317], [7.587, 9.121, 20.768], [7.922, 0.146, 17.039], [2.276, 1.291, 19.146], [0.58, 7.714, 24.664], [5.047, 0.47, 14.897], [2.323, 5.228, 22.907], [9.322, 9.012, 24.297], [3.186, 2.207, 13.447], [0.509, 3.82, 20.79], [0.573, 10.155, 24.723], [7.591, 5.35, 19.309], [4.183, 0.148, 19.309], [7.584, 3.866, 20.807], [2.319, 10.48, 22.904], [0.57, 1.096, 23.197], [2.321, 3.759, 24.3], [2.369, 9.292, 19.031], [5.824, 7.758, 22.708], [4.161, 7.889, 17.211], [5.897, 6.664, 19.102], [5.865, 9.388, 18.942], [1.851, 3.036, 12.955], [7.394, 5.365, 17.219], [8.477, 0.885, 14.128], [5.29, 8.871, 15.746], [2.1, 6.737, 18.854], [5.219, 4.416, 15.522], [3.214, 6.709, 11.941], [0.372, 3.511, 16.072], [0.86, 1.854, 12.092], [1.074, 3.722, 14.349], [9.329, 2.959, 15.966], [6.567, 1.216, 13.502], [9.362, 9.311, 19.036], [0.608, 9.098, 20.839], [9.41, 1.327, 19.034], [10.348, 9.782, 12.169], [4.464, 5.098, 13.562], [2.101, 8.26, 17.065], [2.983, 1.033, 15.672], [9.166, 6.358, 15.348], [5.908, 1.354, 19.084], [1.063, 0.486, 14.227], [9.364, 6.565, 19.113], [9.576, 0.406, 15.898], [1.108, 7.101, 15.644]]}, "structure_after_r2SCAN": {"cell_angstrom": [10.5, 10.5, 30.0], "elements": "O O O O O O Si O O O O Si O Si O O O O O O Si Si O O O Si O O Si Si O O Si O O O Si Si O O O Si O Si O Si O O O O O Si Si Si O O Si Si O Si O Si O Si O O O Si O O O Si O O O Hf O O O Hf Hf Hf O O O Hf Hf O O O O O O O O O O O Hf O O Hf O Hf O Hf O O Hf Hf O O Hf O O Hf Hf Hf O O O O O Hf Hf Hf O O O O O O Hf O O O Hf Hf O O Hf Hf O O O O O V O O Pa O Pa O V O O O Pa O O O O O Pa Pa O O O O Pa O", "tags": "1000110101101101010001000110101111010011010010111001100011011011001000101211222212112122121222211111122121122121211221122221211112122112111222121111111111111111111111111111", "positions_angstrom": [[1.446, 10.26, 16.859], [0.661, 9.747, 8.246], [6.392, 0.08, 5.981], [7.056, 6.276, 7.871], [7.259, 2.532, 11.852], [6.759, 4.037, 9.671], [3.548, 4.322, 8.493], [4.303, 2.805, 15.759], [1.014, 5.761, 5.623], [2.961, 8.668, 7.063], [6.874, 9.241, 13.546], [2.032, 4.522, 5.922], [1.538, 2.17, 16.117], [6.29, 10.07, 9.839], [0.21, 8.219, 6.128], [8.619, 2.157, 9.555], [8.786, 9.761, 6.971], [2.451, 8.523, 9.794], [6.623, 9.384, 8.396], [3.448, 2.837, 9.14], [7.683, 5.137, 8.802], [3.277, 9.737, 10.462], [4.848, 4.446, 7.524], [6.923, 8.059, 6.046], [3.56, 4.6, 5.27], [10.288, 6.432, 9.62], [3.596, 5.439, 9.64], [0.083, 6.417, 8.035], [2.187, 9.143, 8.276], [8.781, 2.547, 7.996], [7.27, 9.52, 11.018], [0.504, 7.449, 12.949], [1.185, 0.303, 12.488], [2.542, 4.233, 11.664], [0.452, 0.403, 5.868], [7.216, 5.624, 14.398], [10.4, 6.648, 6.424], [6.131, 1.59, 6.549], [1.085, 5.814, 10.395], [8.619, 7.807, 12.335], [1.228, 3.154, 5.473], [10.776, 7.343, 14.564], [7.602, 1.926, 7.108], [0.953, 1.858, 6.434], [10.208, 7.895, 10.309], [5.069, 4.354, 5.917], [8.812, 5.759, 9.83], [4.858, 9.595, 10.48], [10.47, 8.778, 15.263], [2.431, 1.623, 7.044], [10.278, 2.245, 7.488], [8.106, 6.25, 15.602], [7.193, 2.545, 10.26], [3.51, 1.493, 8.236], [5.62, 2.829, 5.597], [5.017, 1.381, 7.702], [7.128, 8.365, 12.202], [4.768, 6.591, 12.817], [8.871, 6.285, 5.938], [2.62, 5.685, 10.908], [9.844, 4.05, 18.635], [7.275, 6.494, 6.279], [6.012, 7.233, 11.918], [10.096, 8.264, 11.874], [2.263, 4.556, 7.534], [8.531, 4.134, 7.864], [6.281, 1.199, 9.914], [10.399, 9.663, 6.801], [6.222, 5.468, 5.524], [3.064, 0.186, 9.045], [2.61, 10.309, 11.791], [7.186, 9.444, 6.86], [4.702, 0.114, 16.868], [4.648, 10.118, 24.276], [6.958, 2.619, 14.662], [9.895, 7.931, 20.135], [9.884, 2.471, 22.275], [8.144, 7.677, 24.231], [8.15, 10.12, 24.279], [6.395, 3.718, 23.859], [6.534, 2.589, 20.172], [8.147, 1.06, 22.754], [3.34, 9.34, 15.169], [8.213, 1.264, 20.548], [4.645, 2.425, 24.226], [1.14, 0.005, 18.977], [4.65, 6.305, 22.753], [9.897, 10.441, 22.465], [1.131, 4.754, 16.884], [4.644, 4.868, 24.284], [4.841, 7.476, 14.178], [2.89, 2.464, 22.274], [1.15, 4.864, 24.288], [9.892, 7.718, 22.273], [6.399, 10.442, 22.462], [3.14, 4.257, 19.1], [4.762, 5.311, 16.596], [7.449, 7.714, 15.921], [2.777, 2.615, 20.167], [8.164, 6.563, 20.613], [5.949, 4.105, 19.037], [6.4, 8.97, 23.851], [6.393, 2.468, 22.271], [4.664, 5.551, 18.561], [8.145, 4.869, 24.288], [9.856, 2.649, 20.082], [1.185, 6.527, 20.611], [1.14, 2.422, 24.229], [9.894, 3.719, 23.863], [6.41, 7.979, 20.112], [6.399, 5.189, 22.469], [4.654, 1.591, 20.561], [8.147, 6.308, 22.759], [4.543, 6.564, 20.491], [4.655, 9.157, 20.376], [2.901, 8.967, 23.851], [1.151, 6.302, 22.756], [8.161, -0.043, 18.76], [1.12, 1.294, 20.607], [2.906, 7.714, 22.267], [8.14, 2.426, 24.231], [4.654, 7.675, 24.224], [9.898, 5.192, 22.476], [2.886, 7.914, 20.188], [4.647, 1.056, 22.751], [1.058, 5.193, 18.948], [8.158, 9.075, 20.298], [8.291, 0.028, 16.641], [2.884, 1.288, 18.689], [1.155, 7.673, 24.223], [5.287, 0.476, 14.371], [2.898, 5.186, 22.466], [9.898, 8.971, 23.856], [3.224, 2.292, 13.371], [1.068, 3.765, 20.398], [1.148, 10.114, 24.282], [8.162, 5.305, 18.898], [4.738, 0.103, 18.9], [8.14, 3.813, 20.351], [2.895, 10.438, 22.462], [1.146, 1.054, 22.756], [2.896, 3.718, 23.859], [2.898, 9.259, 18.603], [6.4, 7.717, 22.267], [4.491, 7.844, 16.945], [6.461, 6.604, 18.685], [6.403, 9.314, 18.496], [1.928, 3.089, 12.76], [7.874, 5.221, 16.831], [9.028, 0.738, 13.989], [5.691, 8.842, 15.594], [2.583, 6.718, 18.43], [5.728, 4.32, 15.118], [3.383, 6.731, 11.897], [0.657, 3.581, 15.768], [0.967, 1.846, 11.942], [1.055, 3.907, 14.003], [9.663, 2.89, 15.846], [7.089, 1.062, 13.413], [9.981, 9.278, 18.555], [1.166, 9.071, 20.44], [9.98, 1.277, 18.516], [10.494, 9.838, 11.978], [4.862, 5.038, 13.246], [2.409, 8.184, 16.666], [3.39, 1.042, 15.432], [9.64, 6.304, 15.06], [6.478, 1.294, 18.677], [1.326, 0.417, 14.088], [9.897, 6.527, 18.684], [10.103, 0.408, 15.791], [1.699, 6.877, 15.191]]}, "run_times": ["melt and quench of 2 cells with the learned potential PET-MAD, 64 runs (172 atoms): 1,989 to 6,439 s each on 4 vCPUs (AMD EPYC, Intel Xeon).", "r²SCAN relaxation, 128 runs (172 atoms): 423 to 2,079 s each on 16 vCPUs (AMD EPYC, Intel Xeon).", "HSE06 single point, 4 runs (172 atoms): 623 to 1,666 s each on 16 vCPUs (AMD EPYC, Intel Xeon)."]}